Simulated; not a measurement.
{"formula": "Ga2TeSe4", "space_group": "I4/m", "property": "point defect", "of": {"defect": "P on Se's site"}, "method": {"name": "r²SCAN+rVV10 supercell at one k-point, searched from several starting structures in PBEsol, corrected for its size, and set against HSE06's band edges", "program": "VASP 6.6.1, with our DFT code for the band edges and the permittivity, and pydefect 0.10.1 for the correction", "known_error": "Twenty-four acceptors' levels were 0.26 eV from measured ones on average, and mostly too deep, and localised holes were up to 0.8 eV too deep; formation energies were 0.5 eV off for Schottky and Frenkel pairs, nearly all in halides, and a like calculation of neutral oxygen vacancies was 0.8 eV off."}, "notes": ["Charges from +1 to −1 were calculated, in a supercell of 56 atoms whose images lie 12.4 Å apart. There, at one mean-value k-point, away from Γ, VASP relaxed nine defect structures with PBEsol, and then, with r²SCAN+rVV10, the best at each charge that the defect held. A relaxation stops, often at its first step in the second functional, once it is predicted to gain under 4 meV more in the first or 8 meV in the second, and that gain is counted. One that runs out of steps may have up to 50 meV left. The size correction (after Kumagai and Oba) uses a static permittivity of 10 to 23 by axis.", "The remaining notes are on the crystal's structure and ground state.", "The gap in r²SCAN+rVV10 is typically 20 to 30% too narrow, by our tests."], "caution": "Some of these results are doubtful; see the notes after them.", "structure": {"cell": {"a": 7.509, "c": 6.402}, "sites": [["Ga", "4d", 0, 0.5, 0.25], ["Te", "2a", 0, 0, 0], ["Se", "8h", 0.1769, 0.3329, 0]], "relaxed_in": "r²SCAN+rVV10", "starting_structure": "a calculated one, made by putting other elements into a structure from the Materials Project or the Crystallography Open Database and relaxing it with the learned potential PET-OMat"}, "values": {"host_band_gap_eV": 2.2, "stable_charges": [1, 0, -1], "transition_levels": [{"charges": "+1/0", "above_valence_band_eV": null, "below_conduction_band_eV": null}, {"charges": "0/-1", "above_valence_band_eV": 0.4, "below_conduction_band_eV": 1.8, "kind": "hole localised at the defect"}], "formation_energy_with_fermi_level_at_valence_band_top_eV": {"+1": 1.54, "0": 1.62, "-1": 2.02}, "formation_energy_with_fermi_level_in_mid_gap_eV": 0.92, "growth_for_these_energies": {"favours_the_defect": "most", "chemical_potentials_from_elements_at_0_K_eV": {"P": -0.11, "Se": -0.09}, "in_equilibrium_with": ["elemental Te", "solid Ga₂Se₃ from the Materials Project", "solid GaPSe₄ (structure by analogy)"]}, "unpaired_electrons": {"+1": 0, "0": 1, "-1": 0}}, "ground_state": {"method": "r²SCAN+rVV10", "program": "our DFT code", "energy_above_hull_meV_per_atom": 0, "magnetic_order": "none"}, "notes_on_the_results": {"notes": ["Aligned by the mean electrostatic potential, HSE06's valence-band top lies 0.29 eV below r²SCAN+rVV10's, and its conduction-band bottom 0.19 eV above r²SCAN+rVV10's, whose gap is 1.72 eV with the supercell's settings. These values leave out spin–orbit coupling, which hardly changes the ground state's gap. Unless it is said below, a deep level stays put while those edges move, so its depth changes by that edge's shift.", "The level (+1/0) isn't settled, since if the localised hole comes out too deep, it comes out too near the valence band. The crossing (+1/−1) doesn't depend on that, and lies 0.24 eV above the valence-band top. At the level (0/−1) the hole is localised on a single Te (one with 1 P and 2 Se neighbours). Its energy is taken from the orbital that it empties, in the distorted cell with that orbital filled, since r²SCAN would spread it out, and moves with the valence-band top from r²SCAN to HSE06. In our tests holes that spread this far over their neighbours came out 0.2 to 0.3 eV too deep in a cell of the usual size.", "At a charge of −1, it has 2 Ga at 2.33 Å and 1 Te at 2.51 Å, where Se had 2 Ga at 2.43 Å and 1 Te at 2.83 Å. At a charge of +1, it has 2 Ga at 2.39 Å and 1 Te at 2.50 Å, where Se had 2 Ga at 2.43 Å and 1 Te at 2.83 Å, and one Te atom has moved 0.7 Å off its site. At a charge of 0 the defect has the localised hole. 41% of its orbital is on one Te, with 16% on one Se and 6% on one P nearby. The Te's bond to P, of 2.51 Å, hardly changes, and its 2 bonds to Se, of 2.85 Å, shorten by 0.02 Å. The Te moves 0.35 Å out of the plane of those three.", "The following capture's numbers are only for information, and aren't settled, since the carrier is loosely trapped, and in GaN such a one's emission came out 0.8 eV too low. At a charge of 0 the defect can capture an electron from the conduction-band bottom, which frees 1.80 eV. The atoms then move, by 4.7 amu^½ Å in mass-weighted distance, and give 0.41 eV to phonons, so the emission peaks at 1.39 eV. Of that relaxation, 0.09 eV is the correction for the cell's size, mostly for the ions' polarisation beyond it. The motion and its forces are only those within the cell. By the forces that set off that motion, the phonons' mean energy is 19 meV, and so the Huang–Rhys factor is 22. That makes the band 0.21 eV wide at half its height in the cold, and 0.35 eV at 300 K. The two states' parabolas cross 1.2 eV up, which is the classical barrier to capture without light. Any error in HSE06's gap passes into these energies.", "These numbers aren't settled, and are only for information. Counted from the valence-band top, the runs put the level (+1/0) at 0.08 eV.", "With the Fermi level less than 0.17 eV below the conduction-band bottom its energy is below zero, so it would form until it had pushed the Fermi level back.", "The charge 0 is stable by only 0.16 eV, which is within this method's error, so it may not be stable at all. Only the nearest neighbours are listed, so longer bonds may be left out."]}, "run_times": {"this_property": ["Our DFT code, r²SCAN single point, 2 runs (7 atoms): 6 s (45 k-points) and 11 s (6×6×6 k-mesh) on 4 vCPUs (AMD EPYC).", "Our DFT code, r²SCAN single point with band energies, 3 runs (7 atoms, 45 k-points): from 6 s to 9 s (both of those: bands at 45 k-points) on 4 vCPUs (AMD EPYC), summing to 24 s.", "Our DFT code, HSE06 single point with band energies (7 atoms, 45 k-points, bands at 8 k-points): 3.1 min on 16 vCPUs (Intel Xeon).", "Our DFT code, r²SCAN single point with band energies (7 atoms, 108 k-points, bands at 4 k-points): 7 s on 4 vCPUs (Intel Xeon).", "Our DFT code, r²SCAN DFPT Γ-point phonons, permittivity and Born charges with their ground state (7 atoms, 96 k-points, further k-points of its own for the field's response): 39 s on 16 vCPUs (Intel Xeon).", "pydefect, finite-size charge corrections, 39 runs: 2 to 4 s each on 4 vCPUs, summing to 92 s.", "Its runs, timed or not, include those on the perfect crystal, and any on an element, but not those behind its hull of competing phases."]}}